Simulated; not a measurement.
{"formula": "CeAl2", "space_group": "Fd-3m", "property": "relaxed structure and ground state", "method": {"name": "r²SCAN0", "program": "dft", "in_general": "The crystal is relaxed with density functional theory in a plane-wave PAW code, using r²SCAN0, a hybrid of r²SCAN with a quarter of exact exchange, with spin. DFT starts from a learned potential's guess (PET-MAD or PET-OMat) where that lies near the starting structure, and from the starting structure too where the guess goes far. A few collinear magnetic orders are tried wherever a moment survives, and the relaxation keeps the starting symmetry unless such an order lowers it. All this is at 0 K, for perfectly ordered crystals, without zero-point energy, spin–orbit coupling, a Hubbard U or long-range dispersion forces. Here r²SCAN relaxes each crystal first and searches its magnetic orders. r²SCAN0 then relaxes it again on a coarser k-mesh, and its energy is corrected to the usual mesh by the change that r²SCAN shows between the two. In HSE06, where we tested it, that leaves an error of about 2 meV per atom in an insulator, and up to 20 in a metal. Where both functionals give a crystal no moments and a gap of over 0.15 eV, and r²SCAN shows that the coarser mesh displaces its structure, that is corrected in the same way.", "caveats": ["Elemental Ce has several states of the f electrons in r²SCAN0, and we haven't checked that the lowest is found. So a formation energy is less sure than usual."]}, "notes": ["Ce's 4f electrons are in the valence. Functionals often place such levels poorly, and we haven't tested r²SCAN0 on them.", "r²SCAN0 began from r²SCAN's result, and ran on a coarser k-mesh. Its energy is corrected to the usual mesh by the change that r²SCAN shows between the two, which in a metal leaves it uncertain by 5 to 20 meV per atom.", "Elemental Ce has several states of the f electrons in r²SCAN0, and we haven't checked that the lowest is found. So a formation energy is less sure than usual."], "values": {"volume_Å3_per_atom": 21.96, "density_g_per_cm3": 4.89, "formation_energy_eV_per_atom": -0.671, "band_gap_eV": 0.0, "magnetic_order": "antiferromagnetic", "net_spin_moment_μB_per_formula_unit": 0.0, "largest_atomic_spin_moment_μB": 1.06}, "structure": {"origin_choice": 2, "cell": {"a": 8.077}, "sites": [["Ce", "8a", 0.125, 0.125, 0.125], ["Al", "16d", 0.5, 0.5, 0.5]], "relaxed_in": "r²SCAN0", "starting_structure": "a measured one from the Crystallography Open Database", "before_relaxation": {"space_group": "Fd-3m", "origin_choice": 2, "cell": {"a": 8.05}, "sites": [["Ce", "8a", 0.125, 0.125, 0.125], ["Al", "16d", 0.5, 0.5, 0.5]]}}, "measured": ["Measured at an unlisted temperature: a = 8.050 Å (Lees and Coles, Journal of Magnetism and Magnetic Materials 116, 386, 1992; COD 1540243). The relaxed volume is 1.0% larger."], "notes_on_the_results": {"notes": ["Relaxed CeAl₂: space group Fd-3m, 6 atoms in the primitive cell, 21.96 Å³ per atom, 4.89 g/cm³", "Neighbours: Ce has 12 Al at 3.35 Å and 4 Ce at 3.50 Å. Al has 6 Al at 2.86 Å and 6 Ce at 3.35 Å [icosahedron].", "Formation energy: −0.671 eV per atom, from distorted fcc Ce (space group I4/mmm, ferromagnetic in the lowest state that our search found in r²SCAN0) and fcc Al (space group Fm-3m).", "Magnetism: undecided, since an order that lay near or below parallel spins in rougher runs has no final run on this structure. The results here are for the lowest that has one, which is antiferromagnetic, with no net moment. That doubt is from r²SCAN's search. Spins are opposed in 3/4 of the Ce–Ce pairs at 3.50 Å. The moments within atomic spheres, whose radii are about 0.4 of each atom's shortest bond and so grow with it, are Ce ±1.05 μB. r²SCAN searched the magnetic orders from eight collinear starts, and its best with opposed spins was then relaxed in r²SCAN0, as were parallel spins. In r²SCAN0 it lies 27 meV per Ce below them, give or take 60 on these k-meshes, which is too little to rank them. The order that can't be ranked against this one has a net moment.", "This state strains the crystal by up to 0.3%, which is averaged out in the structure above.", "r²SCAN had relaxed the crystal to 21.26 Å³ per atom.", "Band gap (r²SCAN0): none, so it is a metal."]}, "run_times": {"this_calculation": ["r²SCAN single point, 7 runs (6 atoms): from 9 s (7×7×7 k-mesh, light settings) to 46 s (7×7×7 k-mesh, spin-polarised, light settings) on 4 vCPUs (Intel Xeon), summing to 3.1 min.", "r²SCAN single point, 13 runs (spin-polarised): from 23 s (12 atoms, 256 k-points, light settings) to 13 min (24 atoms, 180 k-points) on 16 vCPUs, summing to 40 min.", "r²SCAN relaxation (6 atoms, 7×7×7 k-mesh, spin-polarised, 5 steps): 76 s on 4 vCPUs (Intel Xeon).", "r²SCAN relaxation, 5 runs (spin-polarised): from 2.6 min (12 atoms, 196 k-points, 5 steps) to 11 min (24 atoms, 80 k-points, 5 steps) on 16 vCPUs, summing to 25 min.", "r²SCAN relaxation, with its SCF unconverged (24 atoms, 80 k-points, spin-polarised): 3.5 min on 16 vCPUs (Intel Xeon).", "r²SCAN0 single point, 4 runs (24 atoms, 32 k-points, spin-polarised): 4.8 to 18 min each on 32 vCPUs (AMD EPYC), summing to 43 min.", "PBEsol+U single point, 3 runs (24 atoms, 8 k-points, spin-polarised): 17 to 36 s each on 4 vCPUs (AMD EPYC), summing to 78 s.", "PBEsol+U single point (24 atoms, 8 k-points, spin-polarised): 4.5 min on 16 vCPUs (AMD EPYC).", "PBEsol+U search for the lowest filling of the orbitals, 2 runs (24 atoms, 8 k-points, spin-polarised, light settings): 2.2 to 3.5 min each on 4 vCPUs (AMD EPYC).", "PBEsol+U single point, with its SCF unconverged, 2 runs (24 atoms, 8 k-points, spin-polarised): 2.3 to 4.2 min each on 4 vCPUs (AMD EPYC).", "r²SCAN0 relaxation, 2 runs (24 atoms, 32 k-points, spin-polarised): 26 min (5 steps) and 29 min (4 steps) on 32 vCPUs (AMD EPYC).", "Together these used 73 vCPU-hours."]}}